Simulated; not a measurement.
{"title": "On bare MgO(100), one Mg atom takes 2 Cl and then 1 CH₃CN", "sort": "ligand addition", "process": "A model of a step in thermal atomic layer etching. Materials and reagents are varied systematically, so this pair needn't be a known or workable etch.", "surface": "bare MgO(100). The reacting atom is one of the top Mg atoms, chosen for its low coordination. It starts with 5 O as neighbours.", "notation": "Each energy is that of its equation's right side less the left, so it's negative where energy is released. What isn't in square brackets is a gas.", "series": [{"series": "On oxides, a metal atom takes 2 Cl and then 1 CH₃CN", "what_changes": "the surface", "here": "bare MgO(100)"}, {"series": "On the (100) face of a rock-salt oxide, a metal atom takes 2 Cl and then 1 CH₃CN", "what_changes": "the compound", "here": "MgO"}, {"series": "On bare MgO(100), one Mg atom takes 2 Cl and then 1 of a neutral base", "what_changes": "the ligand", "here": "CH₃CN"}, {"series": "On bare MgO(100), one Mg atom takes 2 Cl and then one CH₃CN after another", "what_changes": "their number", "here": 1}], "method": {"slab": "The slab was cut from the bulk crystal, with 3 planes, of which the lowest is held. Its back is bare and relaxed. For this record DFT relaxed all but the 32 held atoms of the slab's 96 (Mg₄₈O₄₈), in a periodic cell of 11.87 by 11.87 Å at 90° (1.41 nm²) that is 25 Å high.", "dft": "Plane-wave PAW DFT in our DFT code, with a cutoff of 570 eV (around which the plane waves fade out), the Γ point alone, Gaussian smearing of 0.02 eV and a dipole correction. Each gas is one molecule in a box, at the same cutoff. Structures were converged on r²SCAN+rVV10's own forces, to 0.03 eV/Å unless a doubt says otherwise, by our optimiser, in which a learned potential only chooses the next point. Each energy is then a single point with a search for lower electronic states, magnetic ones included. The values in HSE06-D3(BJ), rev-vdW-DF2, RPBE and ωB97M-V are such single points on r²SCAN+rVV10's structures, and not those methods' own minima or saddles. RPBE has no dispersion term, so can put a state that dispersion binds, as it does a large adsorbed molecule, far too high.", "search": "Each changed surface was searched with the potential PET-MAD-S 1.6, learned from r²SCAN without spin, with D3(BJ) added, in 528 to 768 relaxations from random starts, short hot dynamics, ligands placed anew, hops of anions and hops of protons. Only forms in which every ligand is whole and bonded to the reacting atom, and no other metal atom has moved by over 1.6 Å, were counted. Those counts include a deeper search, from new starts and with more moves of anions, for the surface with 2 Cl on its Mg atom and 2 H on its O atoms, the surface with 2 Cl and 1 CH₃CN on its Mg atom and 2 H on its O atoms and the surface without its Mg atom and with 2 H in its place. Some of its starts had the Cl and OH where other ligands' searches had put them. The vacancy was also searched without the limit on moves, which gained 0.1 eV at most. More starts were then made from these states' forms and their relatives' (with other ligands, or more or fewer, on this slab or a like one), and most were first relaxed and ranked with a second learned potential. Such a start led DFT to the given form of [the surface with 2 Cl and 1 CH₃CN on its Mg atom and 2 H on its O atoms]. This record's counts and times leave out that ranking, and the starts that weren't kept. Molecules' shapes and spins were searched with the learned potential OrbMol-v2. DFT relaxed the lowest one or few of each, and its own lowest is given. A lower form may exist.", "crystal": "The bulk crystal is MgO in the space group Fm-3m, relaxed in r²SCAN+rVV10, with a 8×8×8 mesh of k-points."}, "known_errors": ["This sort of step hasn't been checked against measurements on surfaces.", "A search with twice the effort and another seed led DFT to a form of one of the changed surfaces over 0.1 eV lower in 11 of 46 repeated cases (by up to 1.33 eV). Those repeats were made without any deeper search. On halides, slabs with 1.5 to 2.1 times the atoms changed 12 cases' energies by 0.076 eV on average (2.1% of their mean size), and by at most 0.22. VASP, on the same structures and where it found the same total moments, changed 26 cases' energies by 0.035 eV on average (1.3% of their mean size), and by at most 0.18. A finer k-mesh changed 24 cases' energies by 0.007 eV on average (0.2% of their mean size), and by at most 0.08.", "With two or more ligands on the atom, one search alone can miss a far lower form. ", "Molecules and crystals passed our check of the changes between like cases, against measured or tabulated enthalpies, which include the vibrations that these energies lack. r²SCAN+rVV10's mean errors, with their shares of the enthalpies' mean size, were 0.17 eV (5%) for 19 sublimations of halides, 0.10 eV (9%) for 13 gaseous dimers and adducts, 0.31 eV (33%) for 9 gas reactions that each exchange two to four F for Cl (half of it from InF₃ alone) and 0.33 eV (35%) for 4 reactions that form gaseous acetylacetonates. In the first two groups its values mostly lie above the enthalpies. On r²SCAN+rVV10's structures the four shares were 4, 8, 50 and 52% in HSE06-D3(BJ); 11, 10, 39 and 46% in rev-vdW-DF2; 43, 42, 41 and 53% in RPBE; 4, 5, 35 and 24% in ωB97M-V.", "Energies are electronic ones, extrapolated to no smearing, with no zero-point, thermal or entropy terms and no spin–orbit coupling. They hold for this slab and coverage, and the slab's size wasn't varied for this case.", "These are differences between minima. No barrier was calculated, nor any decomposition of the ligands, and each gas is the one written molecule, though some would condense or form larger ones."], "values": [{"quantity": "energy to take up the last ligand", "definition": "[the surface with 2 Cl on its Mg atom and 2 H on its O atoms] + CH₃CN → [the surface with 2 Cl and 1 CH₃CN on its Mg atom and 2 H on its O atoms]", "eV": {"r²SCAN+rVV10": -0.67, "HSE06-D3(BJ)": -0.65, "rev-vdW-DF2": -0.57, "RPBE": -0.12, "ωB97M-V": -0.64}, "agreement": "The 4 methods with dispersion agree on the sign, and span 0.10 eV, or 15% of r²SCAN+rVV10's value. RPBE, without dispersion, has the same sign as r²SCAN+rVV10."}, {"quantity": "energy for the atom to leave with its ligands", "definition": "[the surface with 2 Cl and 1 CH₃CN on its Mg atom and 2 H on its O atoms] → [the surface without its Mg atom and with 2 H in its place] + MgCl₂(CH₃CN)", "eV": {"r²SCAN+rVV10": 2.97, "HSE06-D3(BJ)": 3.39, "rev-vdW-DF2": 2.56, "RPBE": 1.39, "ωB97M-V": 2.9}, "agreement": "The 4 methods with dispersion agree on the sign, and span 0.83 eV, or 28% of r²SCAN+rVV10's value. RPBE, without dispersion, has the same sign as r²SCAN+rVV10."}, {"quantity": "energy of the whole removal from this site", "definition": "[the starting surface] + 2 HCl + CH₃CN → [the surface without its Mg atom and with 2 H in its place] + MgCl₂(CH₃CN)", "eV": {"r²SCAN+rVV10": -0.08, "HSE06-D3(BJ)": 0.18, "rev-vdW-DF2": 0.01, "RPBE": -0.08, "ωB97M-V": 0.0}, "agreement": "The 4 methods with dispersion disagree on the sign, and span 0.26 eV. RPBE, without dispersion, has the same sign as r²SCAN+rVV10."}, {"quantity": "energy of the whole removal from the bulk crystal", "definition": "[one Mg atom's share of the bulk crystal] + 2 HCl + CH₃CN → MgCl₂(CH₃CN) + H₂O", "eV": {"r²SCAN+rVV10": 0.37, "HSE06-D3(BJ)": 0.54, "rev-vdW-DF2": 0.27, "RPBE": -0.29, "ωB97M-V": 0.39}, "agreement": "The 4 methods with dispersion agree on the sign, and span 0.27 eV, or 73% of r²SCAN+rVV10's value. RPBE, without dispersion, has the opposite sign to r²SCAN+rVV10."}], "notes": ["In the search for the surface with 2 Cl on its Mg atom and 2 H on its O atoms, the learned potential met a form 0.20 eV below its own lowest, in which a ligand was no longer bonded to the reacting atom, and which DFT didn't calculate. That form was passed over, so the state may be metastable.", "In the search for the surface with 2 Cl and 1 CH₃CN on its Mg atom and 2 H on its O atoms, DFT met a form 0.64 eV lower in which a ligand was no longer bonded to the reacting atom. That form was passed over, so the state may be metastable."], "states": {"about": "All of these are r²SCAN+rVV10's, unless a key names another method. An atom's number is its place in the cell, and a bonded neighbour is any atom within about 1.3 times the sum of the covalent radii. A slab's gap and edges are those of the whole thin slab at its k-points, surface states and underside included, so they aren't the material's own. Where a molecule has no bound empty level, its LUMO is a state of its box. The dipole is the whole cell's, and is positive where its positive end is on top. Numbers differ from state to state. Positions are those of the reacting atom, its ligands and their bonded neighbours, or of the atoms around a vacancy, with the vacuum along +z.", "each": [{"state": "the starting surface", "formula": "Mg₄₈O₄₈", "bonded_neighbours_Å": {"Mg74": "O58 2.08, O90 2.10, O89 2.10, O85 2.10, O86 2.10"}, "bonds_that_tie_it_to_the_surface_Å": {"Mg74": [2.08, 2.1, 2.1, 2.1, 2.1]}, "bader_charges_e": {"Mg74": 1.74}, "gap_eV": {"r²SCAN+rVV10": 4.09, "HSE06-D3(BJ)": 4.89}, "band_edges_from_the_vacuum_eV": {"r²SCAN+rVV10": {"highest_filled": -5.45, "lowest_empty": -1.36}, "HSE06-D3(BJ)": {"highest_filled": -6.1, "lowest_empty": -1.22}}, "dipole_e_Å": 0.0, "positions_Å": "O58 5.91 2.96 8.12; Mg74 5.91 2.96 10.20; O85 4.43 1.48 10.24; O86 4.43 4.44 10.24; O89 7.40 1.48 10.24; O90 7.40 4.44 10.24"}, {"state": "the surface with 2 Cl on its Mg atom and 2 H on its O atoms", "formula": "Mg₄₈H₂O₄₈Cl₂", "bonded_neighbours_Å": {"Mg74": "O89 1.98, O85 1.99, Cl99 2.37, Cl100 2.37", "H97": "O90 0.98", "H98": "O86 0.98"}, "bonds_that_tie_it_to_the_surface_Å": {"Mg74": [1.98, 1.99]}, "ligands'_bonds_to_metal_atoms_Å": ["Cl: Cl99–Mg74 2.37", "Cl: Cl100–Mg73 2.51, Cl100–Mg74 2.37"], "rise_from_its_starting_place_Å": 1.2, "bader_charges_e": {"Mg74": 1.72, "Cl99": -0.81, "Cl100": -0.89, "sum over the ligands": -1.69}, "gap_eV": {"r²SCAN+rVV10": 4.16, "HSE06-D3(BJ)": 4.97}, "dipole_e_Å": -0.8}, {"state": "the surface with 2 Cl and 1 CH₃CN on its Mg atom and 2 H on its O atoms", "formula": "Mg₄₈C₂H₅NO₄₈Cl₂", "other_starts_relaxed_by_dft_lie_higher_by_eV": [0.23, 0.23], "bonded_neighbours_Å": {"Mg74": "O85 2.02, O86 2.02, N101 2.26, Cl100 2.51, Cl99 2.51", "H97": "O90 0.98", "H98": "O89 0.98"}, "bonds_that_tie_it_to_the_surface_Å": {"Mg74": [2.02, 2.02]}, "ligands'_bonds_to_metal_atoms_Å": ["Cl: Cl99–Mg74 2.51, Cl99–Mg75 2.74", "Cl: Cl100–Mg73 2.72, Cl100–Mg74 2.51", "CH₃CN: N101–Mg70 2.47, N101–Mg74 2.26"], "rise_from_its_starting_place_Å": 1.18, "bader_charges_e": {"Mg74": 1.75, "Cl99": -0.84, "Cl100": -0.84, "N101": -1.42, "sum over the ligands": -1.7}, "gap_eV": {"r²SCAN+rVV10": 4.06, "HSE06-D3(BJ)": 4.86}, "band_edges_from_the_vacuum_eV": {"r²SCAN+rVV10": {"highest_filled": -5.33, "lowest_empty": -1.27}, "HSE06-D3(BJ)": {"highest_filled": -6.05, "lowest_empty": -1.19}}, "dipole_e_Å": 0.09, "positions_Å": "Mg70 2.83 2.96 10.15; Mg73 5.83 -0.05 10.32; Mg74 5.14 2.96 11.38; Mg75 5.83 5.96 10.32; O85 4.35 1.48 10.25; O86 4.35 4.44 10.25; O89 7.61 1.45 10.30; O90 7.61 4.47 10.31; H97 7.27 4.42 11.23; H98 7.27 1.49 11.23; Cl99 6.09 4.81 12.78; Cl100 6.09 1.10 12.78; N101 3.23 2.99 12.59; C102 2.51 3.09 13.48; C103 1.61 3.23 14.59; H104 1.65 2.34 15.22; H105 1.88 4.10 15.17; H106 0.59 3.35 14.21"}, {"state": "CH₃CN", "formula": "C₂H₃N", "bader_charges_e": {"N1": -1.26}}, {"state": "the surface without its Mg atom and with 2 H in its place", "formula": "Mg₄₇H₂O₄₈", "other_starts_relaxed_by_dft_lie_higher_by_eV": [0.28], "bonded_neighbours_Å": {"H96": "O84 0.97", "H97": "O89 0.97", "O89": "H97 0.97, Mg78 2.12, Mg42 2.19, Mg74 2.20, Mg77 2.20", "O84": "H96 0.97, Mg69 2.12, Mg37 2.19, Mg70 2.20, Mg73 2.20", "O58": "Mg10 2.01, Mg42 2.04, Mg37 2.04, Mg38 2.06, Mg41 2.06", "O88": "Mg76 2.01, Mg73 2.05, Mg77 2.05, Mg41 2.10", "O85": "Mg71 2.01, Mg70 2.05, Mg74 2.05, Mg38 2.10"}, "gap_eV": {"r²SCAN+rVV10": 3.96, "HSE06-D3(BJ)": 4.78}, "dipole_e_Å": 0.04, "positions_Å": "O58 5.91 2.96 8.05; O84 4.41 1.46 10.28; O85 4.33 4.55 10.27; O88 7.50 1.37 10.27; O89 7.42 4.46 10.28; H96 5.07 2.12 10.54; H97 6.75 3.80 10.54"}, {"state": "MgCl₂(CH₃CN)", "formula": "MgC₂H₃NCl₂", "bonded_neighbours_Å": {"Mg1": "N4 2.10, Cl3 2.21, Cl2 2.21"}, "bader_charges_e": {"Mg1": 1.72, "Cl2": -0.87, "Cl3": -0.87, "N4": -1.43}, "homo_lumo_gap_eV": {"r²SCAN+rVV10": 4.65, "HSE06-D3(BJ)": 5.7}, "positions_Å": "Mg1 7.96 7.65 7.85; Cl2 7.33 8.42 5.88; Cl3 8.70 5.88 8.95; N4 7.77 9.22 9.23; C5 7.65 10.09 9.96; C6 7.50 11.19 10.89; H7 8.38 11.83 10.85; H8 7.38 10.80 11.90; H9 6.62 11.78 10.62"}, {"state": "HCl", "formula": "HCl", "bonded_neighbours_Å": {"H1": "Cl2 1.28"}, "bader_charges_e": {"H1": 0.29, "Cl2": -0.29}}, {"state": "H₂O", "formula": "H₂O", "bonded_neighbours_Å": {"H1": "O2 0.96"}, "bader_charges_e": {"H1": 0.57, "O2": -1.14}}]}, "run_times": ["r²SCAN+rVV10 relaxation in our DFT code, with the learned potential PET-MAD choosing the steps, 11 runs (96 to 106 atoms): 30 to 506 s each on 16 vCPUs (AMD EPYC, AMD EPYC 9755, Intel Xeon).", "r²SCAN+rVV10 single point in our DFT code, with a search for lower electronic states, 11 runs (96 to 106 atoms): 42 to 140 s each on 16 vCPUs (AMD EPYC, AMD EPYC 9755, Intel Xeon).", "search for low forms with the learned potential PET-MAD and D3(BJ), 19 runs (97 to 124 atoms): 858 to 2,940 s each on 16 vCPUs (AMD EPYC, Intel Xeon).", "search for low forms with the learned potential PET-MAD and D3(BJ) (96 atoms): 1,757 s on 32 vCPUs (AMD EPYC).", "rev-vdW-DF2 single point in our DFT code, with a search for lower electronic states, 5 runs (96 to 106 atoms): 24 to 119 s each on 16 vCPUs (AMD EPYC, AMD EPYC 9755, Intel Xeon).", "RPBE single point in our DFT code, with a search for lower electronic states, 5 runs (96 to 106 atoms): 19 to 72 s each on 16 vCPUs (AMD EPYC, AMD EPYC 9755, Intel Xeon).", "HSE06-D3(BJ) single point in our DFT code, with a search for lower electronic states, 2 runs (96 to 106 atoms): 13 to 16 s each on one H100.", "ωB97M-V single point in our DFT code, with a search for lower electronic states, 3 runs (96 to 97 atoms): 21 to 29 s each on one H200.", "HSE06-D3(BJ) single point in our DFT code, with a search for lower electronic states (100 atoms): 380 s on 16 vCPUs (Intel Xeon).", "ωB97M-V single point in our DFT code, with a search for lower electronic states (100 atoms): 949 s on 16 vCPUs (AMD EPYC).", "ωB97M-V single point in our DFT code, with a search for lower electronic states (106 atoms): 27 s on one H100.", "search for a molecule's low forms with the learned potential OrbMol-v2, 4 runs (2 to 9 atoms): 8 to 17 s each on 8 vCPUs (AMD EPYC).", "r²SCAN+rVV10 relaxation of a molecule in our DFT code, with the learned potential OrbMol-v2 choosing the steps, 4 runs (2 to 9 atoms): 13 to 69 s each on 16 vCPUs (AMD EPYC, Intel Xeon).", "r²SCAN+rVV10 single point of a molecule in our DFT code, with a search for lower electronic states, 4 runs (2 to 9 atoms): 32 to 239 s each on 8 vCPUs (AMD EPYC, Intel Xeon).", "rev-vdW-DF2 single point of a molecule in our DFT code, with a search for lower electronic states, 4 runs (2 to 9 atoms): 18 to 129 s each on 8 vCPUs (AMD EPYC, Intel Xeon).", "RPBE single point of a molecule in our DFT code, with a search for lower electronic states, 4 runs (2 to 9 atoms): 9 to 60 s each on 8 vCPUs (AMD EPYC, Intel Xeon).", "HSE06-D3(BJ) single point of a molecule in our DFT code, with a search for lower electronic states, 3 runs (2 to 6 atoms): 17 to 26 s each on 8 vCPUs (AMD EPYC).", "a run of our DFT code that needed more memory (6 atoms): 226 s on 8 vCPUs (Intel Xeon).", "ωB97M-V single point of a molecule in our DFT code, with a search for lower electronic states, 2 runs (6 to 9 atoms): 77 to 177 s each on 16 vCPUs (AMD EPYC, Intel Xeon).", "HSE06-D3(BJ) single point in our DFT code, with a search for lower electronic states, 2 runs (97 atoms): 15 to 19 s each on one H200.", "HSE06-D3(BJ) single point of a molecule in our DFT code, with a search for lower electronic states (9 atoms): 34 s on 16 vCPUs (AMD EPYC).", "ωB97M-V single point of a molecule in our DFT code, with a search for lower electronic states, 2 runs (2 to 3 atoms): 60 to 66 s each on 8 vCPUs (AMD EPYC).", "r²SCAN+rVV10 single point of the bulk crystal in our DFT code, with a search for lower electronic states (2 atoms): 5 s on 16 vCPUs (AMD EPYC).", "rev-vdW-DF2 single point of the bulk crystal in our DFT code, with a search for lower electronic states (2 atoms): 4 s on 16 vCPUs (AMD EPYC).", "RPBE single point of the bulk crystal in our DFT code, with a search for lower electronic states (2 atoms): 4 s on 16 vCPUs (AMD EPYC).", "HSE06-D3(BJ) single point of the bulk crystal in our DFT code, with a search for lower electronic states (2 atoms): 14 s on one H200.", "ωB97M-V single point of the bulk crystal in our DFT code, with a search for lower electronic states (2 atoms): 16 s on one H100."]}